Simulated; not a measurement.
{"formula": "LiAsF6·H2O", "space_group": "Imma", "property": "large polarons", "method": {"name": "r²SCAN, by Fröhlich's model and Feynman's solution of it, from the band masses, the Born charges and the vibrations at Γ", "program": "dft", "known_error": "In our tests on six simple semiconductors and halides, the electrons' coupling lay within 20% of the value that follows from measurements in five (listed by Devreese, arXiv:cond-mat/0004497) and was half of it in CuCl (whose measured phonon we took from memory), and holes, edges of d or f bands and compounds of Pb, Bi or Po weren't tested."}, "notes": ["Spin–orbit coupling is left out. Where an edge is made of the levels of As, other than s levels, it can change that carrier's mass severalfold, and the other values change with the mass.", "Masses are in electron masses, at the polar phonons' energy from each band edge, and α is the Fröhlich coupling. The model leaves out short-range forces, which can trap a carrier whatever its α.", "The remaining notes are on the crystal's structure and ground state.", "The gap of a halide in r²SCAN is typically 25 to 35% too narrow, by our tests."], "caution": "Some of these results are doubtful; see the notes after them.", "structure": {"cell": {"a": 7.406, "b": 10.491, "c": 6.13}, "sites": [["Li", "4c", 0.25, 0.25, 0.25], ["H", "8h", 0, 0.1766, 0.5142], ["As", "4a", 0, 0, 0], ["O", "4e", 0, 0.25, 0.418], ["F", "8h", 0, 0.0293, 0.7221], ["F", "16j", 0.1663, 0.1157, 0.035]], "relaxed_in": "r²SCAN", "starting_structure": "a measured one from the Crystallography Open Database"}, "values": {"electron_frohlich_coupling": 4.6, "electron_polaron_binding_meV": 290, "electron_polaron_mass_m_e": 3.1, "hole_frohlich_coupling": 13.7, "hole_polaron_binding_meV": null, "hole_polaron_mass_m_e": null, "mean_longitudinal_polar_phonon_meV": 59}, "ground_state": {"method": "r²SCAN", "program": "dft", "energy_above_hull_meV_per_atom": 0, "magnetic_order": "none"}, "notes_on_the_results": {"notes": ["ε∞ is 1.96 and ε₀ is 4.67, and 1/ε∞ − 1/ε₀, as a mean over directions, is 0.295. The longitudinal polar modes that screen most lie between 28 and 93 meV. One mean stands for them only roughly.", "Electrons, at Γ: the conductivity mass is 0.97, and α uses ⟨√m⟩² = 0.97. Summed over the polar modes, α is 4.60, and with a mean phonon of 59 meV the length √(ħ/2mω) is 8.2 Å. The polaron is bound by 290 meV, and its mass is 3.1.", "Holes, at Γ: the conductivity mass is 6.0, and α uses ⟨√m⟩² = 8.7. Summed over the polar modes, α is 13.70, and with a mean phonon of 58 meV the length √(ħ/2mω) is 2.8 Å. The polaron is bound by 1310 meV, and its mass is 16000. With the band's anisotropy, the coupling is taken to add to the polaron's mass as α = 19.84 would in a round band. By direction and band, the masses run from about 2.4 to 30 or more, so one mass stands for them only roughly. The polaron's binding and mass count as no value, since so strongly coupled a carrier may well trap itself and hop, which a large polaron's model doesn't describe."]}, "run_times": {"this_property": ["r²SCAN DFPT Γ-point phonons, permittivity and Born charges with their ground state (22 atoms, 45 k-points, further k-points of its own for the field's response): 22 s on 16 vCPUs (AMD EPYC).", "r²SCAN single point with band energies (22 atoms, 45 k-points, bands at 56 k-points): 4 s on 16 vCPUs (AMD EPYC).", "Together these used 6.9 vCPU-minutes."]}}